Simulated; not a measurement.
{"formula": "Al4B6O15", "space_group": "R3", "property": "point defect", "of": {"defect": "N on O's site", "site": ["O", "9b", 0.1549, 0.1176, 0.8594]}, "method": {"name": "r²SCAN supercell at one k-point, searched from several starting structures in PBEsol, corrected for its size, and set against HSE06's band edges", "program": "VASP 6.6.1, with our DFT code for the band edges and the permittivity, and pydefect 0.10.1 for the correction", "known_error": "Twenty-four acceptors' levels were 0.26 eV from measured ones on average, and mostly too deep; formation energies were 0.5 eV off for Schottky and Frenkel pairs, nearly all in halides, and a like calculation of neutral oxygen vacancies was 0.8 eV off."}, "notes": ["Charges from +1 to −1 were calculated, in a supercell of 100 atoms whose images lie 10.9 Å apart. There, at one mean-value k-point, away from Γ, VASP relaxed eleven defect structures with PBEsol, and then, with r²SCAN, the best at each charge that the defect held. A relaxation stops, often at its first step in the second functional, once it is predicted to gain under 4 meV more in the first or 8 meV in the second, and that gain is counted. One that runs out of steps may have up to 50 meV left. The size correction (after Kumagai and Oba) uses a static permittivity of 5.2 to 6.0 by axis. Of three sites it is on the one that is lowest at a charge of −1, by 0.09 and 0.34 eV in PBEsol. Its other charges were started only there, and on another site its levels may differ. Of the five sites that O has, only three were calculated.", "The remaining notes are on the crystal's structure and ground state.", "The gap in r²SCAN is typically 20 to 30% too narrow, by our tests."], "caution": "Some of these results are doubtful; see the notes after them.", "values": {"host_band_gap_eV": 7.76, "stable_charges": [0, -1], "further_charges_may_be_stable": true, "transition_levels": [{"charges": "0/-1", "above_valence_band_eV": 3.41, "below_conduction_band_eV": 4.35}], "formation_energy_with_fermi_level_at_valence_band_top_eV": {"0": 3.31, "-1": 6.72}, "formation_energy_with_fermi_level_in_mid_gap_eV": 2.84, "growth_for_these_energies": {"favours_the_defect": "most", "chemical_potentials_from_elements_at_0_K_eV": {"N": -1.03, "O": -2.81}, "in_equilibrium_with": ["N₂ gas at 1000 K and 1 bar", "solid Al₈O₅(BO₄)(BO₃)₃", "solid AlB₄O₆N from our own calculations"]}, "unpaired_electrons": {"0": 1, "-1": 0}, "capture_of_a_carrier": {"charge_before": 0, "captures": "electron", "zero_phonon_line_eV": 4.35, "relaxation_energy_eV": 1.36, "mean_phonon_energy_meV": 118, "huang_rhys_factor": 11.5, "classical_barrier_to_nonradiative_capture_eV": 1.65, "emission_peak_if_radiative_eV": 2.99, "emission_width_at_300_K_eV": 0.95}}, "structure": {"cell": {"a": 11.44, "c": 6.48}, "sites": [["Al", "3a", 0, 0, 0], ["Al", "9b", 0.0243, 0.7675, 0.0578], ["B", "9b", 0.185, 0.0422, 0.3136], ["B", "9b", 0.1968, 0.1356, 0.6579], ["O", "9b", 0.0578, 0.155, 0.1805], ["O", "9b", 0.0702, 0.6844, 0.2594], ["O", "9b", 0.1549, 0.1176, 0.8594], ["O", "9b", 0.1622, 0.0274, 0.5254], ["O", "9b", 0.1748, 0.7979, 0.8999]], "relaxed_in": "r²SCAN", "starting_structure": "a calculated one from the Materials Project"}, "ground_state": {"method": "r²SCAN", "program": "our DFT code", "energy_above_hull_meV_per_atom": 0, "magnetic_order": "none"}, "notes_on_the_results": {"notes": ["Aligned by the mean electrostatic potential, HSE06's valence-band top lies 0.90 eV below r²SCAN's, and its conduction-band bottom 0.27 eV above r²SCAN's, whose gap is 6.59 eV with the supercell's settings. Unless it is said below, a deep level stays put while those edges move, so its depth changes by that edge's shift.", "At a charge of −1, it has 1 B at 1.36 Å and 2 Al at 1.80 to 1.82 Å, where O had 1 B at 1.37 Å and 2 Al at 1.84 to 1.89 Å. At a charge of 0, with one unpaired electron and 79% of the atoms' spin on one N, it has 1 B at 1.44 Å and 2 Al at 1.89 to 1.93 Å, where O had 1 B at 1.37 Å and 2 Al at 1.84 to 1.89 Å. At a charge of +1, it has 1 B at 1.44 Å and 2 Al at 1.97 Å, where O had 1 B at 1.37 Å and 2 Al at 1.84 to 1.89 Å.", "At a charge of 0 the defect can capture an electron from the conduction-band bottom, which frees 4.35 eV. The atoms then move, by 1.3 amu^½ Å in mass-weighted distance, and give 1.36 eV to phonons, so the emission peaks at 2.99 eV. Of that relaxation, 0.41 eV is the correction for the cell's size, mostly for the ions' polarisation beyond it. The motion and its forces are only those within the cell. By the forces that set off that motion, the phonons' mean energy is 118 meV, and so the Huang–Rhys factor is 11. That makes the band 0.94 eV wide at half its height in the cold, and 0.95 eV at 300 K. The two states' parabolas cross 1.7 eV up, which is the classical barrier to capture without light. Any error in HSE06's gap passes into these energies. Stiff modes rule the phonons' mean energy, so the Huang–Rhys factor is a lower bound. The electron is taken from its band's edge, though by this method it first traps itself in this crystal, by 1.02 eV, which would lower the zero-phonon line by as much. In our tests in GaN, this method's emission peaks were 0.15 to 0.9 eV too low.", "At a charge of +1, but for the move of the valence-band top to HSE06's, holes are bound hardly more deeply than in the perfect crystal, if at all, and may lie on the host. So that charge isn't counted. Whether a charge more positive than 0 is stable isn't known, since that turns on an energy that this method can't give.", "These numbers aren't settled, and are only for information. With the Fermi level at the valence-band top, the formation energy came out at 3.15 eV at a charge of +1. Counted from the valence-band top, the runs put the level (+1/0) at 0.16 eV.", "N₂ and O₂ are taken as no richer than at 1000 K and 1 bar, and all else is at 0 K. With the Fermi level less than 1.04 eV below the conduction-band bottom its energy is below zero, so it would form until it had pushed the Fermi level back.", "Only the nearest neighbours are listed, so longer bonds may be left out. HSE06 often makes so wide a gap too narrow, by a few tenths of an eV or, in the widest, by over 2 eV, so levels may lie further from one edge or both than is given, and one just inside the true gap may be missed. The edges' error also passes into the formation energies of charged states, and of those with a shallow or localised carrier."]}, "run_times": {"this_property": ["Our DFT code, r²SCAN single point (25 atoms, 54 k-points): 15 s on 4 vCPUs (AMD EPYC).", "Our DFT code, HSE06 single point (25 atoms, 3×3×3 k-mesh): 25 s on 16 vCPUs (AMD EPYC).", "Our DFT code, r²SCAN single point with band energies (25 atoms, 80 k-points, bands at 4 k-points): 16 s on 4 vCPUs (AMD EPYC).", "Our DFT code, r²SCAN DFPT Γ-point phonons, permittivity and Born charges with their ground state (25 atoms, 54 k-points, further k-points of its own for the field's response): 46 s on 16 vCPUs (AMD EPYC).", "pydefect, finite-size charge corrections, 12 runs: 2 s each on 4 vCPUs, summing to 24 s.", "Its runs, timed or not, include those on the perfect crystal, and any on an element, but not those behind its hull of competing phases."]}}